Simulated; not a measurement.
{"formula": "SrNi5P3", "space_group": "Cmcm", "property": "pair of antisites", "of": {"defect": "Ni and Sr on each other's sites", "ends_as": "another defect, in which an exchanged atom lies far from the site that it was given", "charge": 0}, "method": {"name": "r²SCAN supercell, relaxed in a fixed cell", "program": "dft", "known_error": "It wasn't checked against measurement; in our tests larger cells changed it by up to 0.52 eV, and may change it by more where the two atoms aren't neighbours or leave their sites."}, "notes": ["Two nearby atoms of unlike elements, from among Ni and Sr, were exchanged in a supercell of 90 atoms that repeats every 10.7 Å, and all atoms were relaxed in the fixed cell.", "An element's sites are numbered in the order in which the structure lists them."], "caution": "Some of these results are doubtful; see the notes after them.", "values": {"energy_to_exchange_two_nearby_atoms_eV": 6.29}, "structure": {"cell": {"a": 3.587, "b": 11.677, "c": 11.522}, "sites": [["Sr", "4c", 0, 0.1627, 0.25], ["Ni", "4a", 0, 0, 0], ["Ni", "8f", 0, 0.1975, 0.5676], ["Ni", "8f", 0, 0.4506, 0.1449], ["P", "4c", 0, 0.8855, 0.25], ["P", "8f", 0, 0.381, 0.5365]], "relaxed_in": "r²SCAN", "starting_structure": "a calculated one from the Materials Project"}, "ground_state": {"method": "r²SCAN", "program": "dft", "energy_above_hull_meV_per_atom": 0, "magnetic_order": "none"}, "notes_on_the_results": {"notes": ["The cheapest pair that stays exchanged is Ni1–Sr (4.98 Å), whose exchange takes 6.29 eV.", "The exchanged Sr ends 1.2 Å and the exchanged Ni ends 1.2 Å from the site that it was given, so the energy is that of what the swap turns into, and not of a plain pair of antisites. The distances that shorten by 0.4 Å or more, to under 3.6 Å, are 2 Ni–Sr from 3.25 to 2.68 Å, 2 Ni–P from 3.12 to 2.21 Å, 1 Ni–Sr from 4.04 to 3.06 Å, 1 Ni–Sr from 3.59 to 3.13 Å, 1 Ni–P from 3.16 to 2.29 Å, 2 Ni–Ni from 3.57 to 2.54 Å and 17 more, which may include new bonds. In all, 3 Ni, 1 Sr and 1 P move by 0.7 to 1.6 Å.", "A learned potential (PET-OMat) gave DFT its first guesses. It also pushed the atoms around this pair to look for other minima, and the lowest that it reached in that way led DFT to a higher form. Also relaxed: Ni1–Sr (4.98 Å) from a pushed guess, 0.11 eV higher; Ni3–Sr (3.57 Å) from a pushed guess, 1.04 eV higher; Ni2–Sr (3.68 Å) from a pushed guess, 1.38 eV higher; Ni2–Sr (3.68 Å) from its first guess, 1.47 eV higher; Ni3–Sr (3.57 Å) from its first guess, 1.73 eV higher. Part of that comparison is only on the relaxation's coarser k-points. Ni2–Sr (3.21 Å), Ni1–Sr (3.45 Å) and Ni3–Sr (3.29 Å) don't count, since on relaxing one of the two atoms goes back to its own site. But the exchange of Ni2–Sr (3.21 Å) then leaves another defect, with an atom of Ni 1.3 Å from the nearest Ni site. That takes only about 3.1 eV, on the relaxation's k-points and with no further check, so the crystal may disorder more easily than its swap suggests. A further pair was relaxed only with that potential, which puts Ni1–Sr (5.20 Å) higher, though it can misrank them."]}, "run_times": {"this_property": ["The learned potential PET-OMat, relaxations of a supercell with an antisite pair, 2 runs (90 atoms): 2.2 min (5 defect positions) and 2.5 min (2 defect positions) on 16 vCPUs (AMD EPYC).", "r²SCAN relaxation in a fixed cell, 11 runs (90 atoms, 16 k-points): from 1.7 min (5 steps) to 9.0 min (19 steps) on 16 vCPUs, summing to 40 min.", "r²SCAN single point, 22 runs: from 38 s (18 atoms, 640 k-points) to 13 min (90 atoms, 128 k-points) on 16 vCPUs, summing to 1.8 h.", "r²SCAN single point (18 atoms, 80 k-points): 23 s on 4 vCPUs (Intel Xeon).", "Together these used 41 vCPU-hours.", "Its runs, timed or not, include those on the perfect crystal."]}}